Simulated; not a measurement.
{"formula": "CaZrIr", "space_group": "P4/nmm", "property": "orbital make-up of the electronic states", "method": {"name": "r²SCAN, with Löwdin's projections of the states", "program": "our DFT code", "known_error": "In our tests on 61 crystals, our DFT code and VASP agreed within 0.05 eV on a centre and 1 point on a share nine times in ten, but another choice of orbitals often changes a share by 10 to 60% of itself, and typically moves a centre by 0.1 eV, or by 0.3 for an early metal's d and 0.7 for a metal's p."}, "notes": ["Our DFT code projects the states on free atoms' orbitals, made orthogonal by Löwdin's method, and our own script averages over energy, so counts and shares are approximate.", "A shell's centre is the mean energy of the middle 80% of its filled states, over all its element's atoms, and its marks are the means around their 10% and 90% points. Its count includes its share of the bonds, so a formally empty shell has one too.", "Energies are from the Fermi level, and states are counted down to −12 eV, or −17 for Zr 4d. A shell may have gaps between its marks, so its centre is a mean and needn't be a level. Weight in a distant band can pull a mark far out, and the centre too.", "Densities of states are of both spins, and are converged to about 5%, except beside narrow peaks and in dips. Those at the Fermi level are averaged over about 0.1 eV, so beside a steep edge they take in its tail.", "The rest of the states lies in shells that aren't named, such as most elements' outer s, or in no orbital, as between the atoms. Most metals' empty p shells aren't projected on, so their neighbours' counts and shares take in part of that weight.", "The empty d shell of Ca is projected on for the shares, and not for the counts.", "The d shell of Ca is wide enough to take in part of the neighbours' states, so its weight at the Fermi level can be too high.", "These states are calculated without spin–orbit coupling, which would split Ir 5d."], "structure": {"origin_choice": 2, "cell": {"a": 4.593, "c": 7.023}, "sites": [["Ca", "2c", 0.25, 0.25, 0.3705], ["Zr", "2a", 0.75, 0.25, 0], ["Ir", "2c", 0.25, 0.25, 0.8078]], "relaxed_in": "r²SCAN", "starting_structure": "a calculated one from the Alexandria database"}, "values": {"filled_shells": {"Zr 4d": {"electrons_per_atom": 3.2, "centre_eV": -2.54, "lower_mark_eV": -4.0, "upper_mark_eV": -0.3}, "Ir 5d": {"electrons_per_atom": 8.2, "centre_eV": -2.88, "lower_mark_eV": -3.7, "upper_mark_eV": -2.1}}, "states_at_the_fermi_level_per_eV_per_atom": 1.2, "mean_states_per_eV_per_atom_in_ranges_from_the_fermi_level": {"−1.5 to 0 eV": 0.59, "−0.3 to 0 eV": 0.83, "0 to 0.3 eV": 1.12, "0 to 1.5 eV": 0.64}, "shares_at_the_fermi_level_percent": {"Zr 4d": 43, "Ca 3d": 18, "Ir 5d": 11, "the rest": 28}, "states_at_the_fermi_level_per_eV_per_atom_of_its_element": {"Ca 3d": 0.65, "Zr 4d": 1.54, "Ir 5d": 0.41}}, "ground_state": {"method": "r²SCAN", "program": "our DFT code", "energy_above_hull_meV_per_atom": 18, "magnetic_order": "none"}, "notes_on_the_results": {"notes": ["Within 1.5 eV of the Fermi level the density of states, per eV and atom and averaged over about 0.1 eV, is highest (1.28) at +0.05 eV. It stays above half of that from −0.28 to +0.88 eV. Within 1.5 eV of the Fermi level it is lowest (0.16) at the upper end of that range."]}, "run_times": {"this_property": ["Our DFT code, r²SCAN single point with density of states, 2 runs (6 atoms, 320 k-points, 1,960-point k-mesh for the density of states): 30 to 33 s each on 4 vCPUs (AMD EPYC).", "Of these, the runs added for the analysis of the shells (methods run: r²SCAN) used 2.2 vCPU-minutes.", "Of these, the runs added for the analysis of the Fermi level (methods run: r²SCAN) used 2.0 vCPU-minutes.", "A calculation may also rest on runs that weren't added for it."]}}